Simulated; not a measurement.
{"formula": "RbAsF6", "space_group": "R-3", "property": "infrared spectrum", "method": {"name": "r²SCAN, from the harmonic vibrations at Γ and the Born charges", "program": "dft", "known_error": "In our tests of r²SCAN on 200 measured infrared and Raman lines of 41 crystals, half of the frequencies were within 1.6% and nine in ten within 7%, soft ones worst, but no intensity was compared with a measurement."}, "notes": ["By symmetry, the optical modes are 3Ag + 3Eg, seen in Raman spectra alone; and 4Au + 4Eu, seen in infrared spectra alone.", "Only a few kinds of bond are examined in naming a mode's motion, so it may also stretch others.", "The lines are at their harmonic, transverse frequencies. Stability away from Γ wasn't calculated. Intensities are areas, averaged over directions and for a mole of the formula as it's written. A relative one has the largest as 100, and is null where symmetry forbids the line. Brackets give the direction of the field that is absorbed. Only the main shares of the kinetic energy are given.", "The remaining notes are on the crystal's structure and ground state.", "The gap of a halide in r²SCAN is typically 25 to 35% too narrow, by our tests."], "values": {"infrared_active_lines": 8, "strongest_line_cm-1": 673, "its_intensity_km_per_mol": 633, "total_intensity_km_per_mol": 1411, "highest_polar_longitudinal_frequency_cm-1": 729, "lines": [{"frequency_cm-1": 67, "symmetry": "Ag", "relative_intensity": null, "raman_active": true, "kinetic_energy": "F 100%", "motion": "turns AsF₆ groups"}, {"frequency_cm-1": 78, "symmetry": "Eu (⊥ c)", "relative_intensity": 9, "raman_active": false, "kinetic_energy": "Rb 69%, F 20%"}, {"frequency_cm-1": 84, "symmetry": "Eg", "relative_intensity": null, "raman_active": true, "kinetic_energy": "F 100%", "motion": "turns AsF₆ groups"}, {"frequency_cm-1": 92, "symmetry": "Au (∥ c)", "relative_intensity": 6, "raman_active": false, "kinetic_energy": "Rb 69%, F 21%"}, {"frequency_cm-1": 238, "symmetry": "Au (∥ c)", "relative_intensity": 0, "raman_active": false, "kinetic_energy": "F 100%", "motion": "bends AsF₆ groups"}, {"frequency_cm-1": 246, "symmetry": "Eu (⊥ c)", "relative_intensity": 0, "raman_active": false, "kinetic_energy": "F 100%", "motion": "bends AsF₆ groups"}, {"frequency_cm-1": 361, "symmetry": "Ag", "relative_intensity": null, "raman_active": true, "kinetic_energy": "F 100%", "motion": "bends AsF₆ groups"}, {"frequency_cm-1": 363, "symmetry": "Eg", "relative_intensity": null, "raman_active": true, "kinetic_energy": "F 100%", "motion": "bends AsF₆ groups"}, {"frequency_cm-1": 372, "symmetry": "Eu (⊥ c)", "relative_intensity": 36, "raman_active": false, "kinetic_energy": "F 67%, As 33%", "motion": "bends AsF₆ groups"}, {"frequency_cm-1": 387, "symmetry": "Au (∥ c)", "relative_intensity": 22, "raman_active": false, "kinetic_energy": "F 66%, As 34%", "motion": "bends AsF₆ groups"}, {"frequency_cm-1": 562, "symmetry": "Eg", "relative_intensity": null, "raman_active": true, "kinetic_energy": "F 100%", "motion": "stretches As–F antisymmetrically"}, {"frequency_cm-1": 668, "symmetry": "Ag", "relative_intensity": null, "raman_active": true, "kinetic_energy": "F 100%", "motion": "stretches As–F symmetrically"}, {"frequency_cm-1": 673, "symmetry": "Eu (⊥ c)", "relative_intensity": 100, "raman_active": false, "kinetic_energy": "F 71%, As 29%", "motion": "stretches As–F antisymmetrically"}, {"frequency_cm-1": 676, "symmetry": "Au (∥ c)", "relative_intensity": 50, "raman_active": false, "kinetic_energy": "F 71%, As 29%", "motion": "stretches As–F antisymmetrically"}]}, "structure": {"cell": {"a": 7.459, "c": 7.481}, "sites": [["Rb", "3a", 0, 0, 0], ["As", "3b", 0, 0, 0.5], ["F", "18f", 0.0612, 0.2126, 0.6357]], "relaxed_in": "r²SCAN", "starting_structure": "a calculated one from the Materials Project"}, "ground_state": {"method": "r²SCAN", "program": "dft", "energy_above_hull_meV_per_atom": 0, "magnetic_order": "none"}, "notes_on_the_results": {"notes": ["The Born charges, as means over directions and each element's atoms, are 1.27 for Rb, 3.88 for As and −0.86 for F. A line's dipole needn't follow from the mean Born charges, since their principal values run from −1.29 to −0.60 for F."]}, "run_times": {"this_property": ["r²SCAN DFPT Γ-point phonons, permittivity and Born charges with their ground state (8 atoms, 81 k-points, further k-points of its own for the field's response): 8 s on 16 vCPUs (AMD EPYC)."]}}